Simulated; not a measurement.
{"formula": "CaSeO3", "space_group": "P2_1", "property": "relaxed structure and formation energy", "method": {"name": "r²SCAN", "program": "dft", "known_error": "On oxides and halides in our tests, it missed measured formation enthalpies by 0.07 eV per atom and volumes by 1% on average. Its competing phases and elements may have used any of our builds. Put on one zero, their energies agreed within 0.13 meV per atom in nine of ten, but about one magnetic run in fifty ended in another state."}, "notes": ["The hull is built from a list of measured and predicted phases of these elements, in the same method. Most of those were relaxed by a learned potential and then loosely by DFT, which in a few left the potential's cell as it was.", "A label such as Ca1 counts that element's sites, in the structure's order.", "The formation energy is relative to fcc Ca, trigonal Se and O₂ molecules.", "The gap in r²SCAN is typically 20 to 30% too narrow, by our tests."], "values": {"formation_energy_eV_per_atom": -2.024, "energy_above_hull_meV_per_atom": 14, "cohesive_energy_eV_per_atom": 4.65, "band_gap_eV": 4.53, "gap_is_direct": false, "least_direct_gap_eV": 4.65, "density_g_per_cm3": 3.31, "volume_Å3_per_atom": 16.77, "magnetic_order": "none", "dimensions_of_bonding": 3, "is_polar": true, "nearest_neighbours_Å": {"Se–O": 1.68, "Ca–O": 2.24}, "neighbours": {"Ca1": "8 O at 2.27 to 2.61 Å [1 more O at 3.29 Å]", "Ca2": "7 O at 2.29 to 2.66 Å", "Ca3": "6 O at 2.24 to 2.55 Å [1 more O at 2.94 Å]", "Se1, Se2 and Se3": "3 O at 1.68 to 1.71 Å [SeO₃ trigonal pyramid]", "O1, O4 and O5": "1 Se at 1.70 to 1.71 Å and 2 Ca at 2.29 to 2.48 Å", "O2, O3 and O8": "1 Se at 1.71 Å and 3 Ca at 2.31 to 2.66 Å", "O6": "1 Se at 1.71 Å and 3 Ca (1 at 2.24 and 2 at 2.61 Å)", "O7": "1 Se at 1.68 Å and 1 Ca at 2.27 Å", "O9": "1 Se at 1.70 Å and 2 Ca at 2.28 and 2.55 Å"}, "shortest_distances_of_other_pairs_Å": {"Ca–Ca": 3.65}, "lowest_mixture_of_other_formulas": [{"formula": "Ca2(Se2O5)(SeO3)", "space_group": "P-1", "share_of_atoms": 0.867, "formation_energy_eV_per_atom": -1.759, "structure_is_from": "the Materials Project"}, {"formula": "CaO", "space_group": "Fm-3m", "share_of_atoms": 0.133, "formation_energy_eV_per_atom": -3.219, "structure_is_from": "the Materials Project"}], "energy_above_that_mixture_meV_per_atom": -71}, "structure": {"cell": {"a": 8.577, "b": 5.586, "c": 11.194, "beta": 110.32}, "sites": [["Ca", "2a", 0.0029, 0, 0.1363], ["Ca", "2a", 0.0215, 0.051, 0.614], ["Ca", "2a", 0.2971, 0.0109, 0.9523], ["Se", "2a", 0.2277, 0.5137, 0.1637], ["Se", "2a", 0.2843, 0.0666, 0.4697], ["Se", "2a", 0.3206, 0.5651, 0.7674], ["O", "2a", 0.0564, 0.5747, 0.2012], ["O", "2a", 0.1604, 0.2817, 0.0579], ["O", "2a", 0.1643, 0.7565, 0.7657], ["O", "2a", 0.1661, 0.8385, 0.4928], ["O", "2a", 0.1779, 0.2916, 0.5104], ["O", "2a", 0.1987, 0.7396, 0.0552], ["O", "2a", 0.2285, 0.0867, 0.3106], ["O", "2a", 0.2318, 0.3095, 0.7995], ["O", "2a", 0.4565, 0.653, 0.9119]], "relaxed_in": "r²SCAN", "before_relaxation": {"source": "a calculated one from the Alexandria database", "space_group": "P2_1", "cell": {"a": 8.812, "b": 5.659, "c": 11.381, "beta": 110.78}, "sites": [["Ca", "2a", 0.0042, 0, 0.1362], ["Ca", "2a", 0.0185, 0.0473, 0.6143], ["Ca", "2a", 0.2992, 0.0128, 0.957], ["Se", "2a", 0.2274, 0.5147, 0.1656], ["Se", "2a", 0.2787, 0.0662, 0.4722], ["Se", "2a", 0.3155, 0.5675, 0.7704], ["O", "2a", 0.0605, 0.5828, 0.2043], ["O", "2a", 0.1567, 0.283, 0.0589], ["O", "2a", 0.1626, 0.7614, 0.7709], ["O", "2a", 0.1641, 0.8352, 0.4957], ["O", "2a", 0.1747, 0.29, 0.5154], ["O", "2a", 0.2015, 0.7417, 0.0578], ["O", "2a", 0.2231, 0.0915, 0.3131], ["O", "2a", 0.2301, 0.3124, 0.8058], ["O", "2a", 0.4569, 0.6599, 0.9121]]}}, "notes_on_the_results": {"notes": ["DFT reaches this structure both by itself and after a learned potential has taken the relaxation's first steps. No distortion of lower symmetry was looked for, except any that an order of spins or orbitals brings, so the crystal may be unstable against one.", "Through its 8 O, Ca1 shares edges with 6 Ca and 3 Se, and corners with 1 Ca and 2 Se. Through its 7 O, Ca2 shares edges with 4 Ca and 1 Se, and corners with 1 Ca and 5 Se. Through its 6 O, Ca3 shares edges with 4 Ca and 1 Se, and corners with 2 Ca (Ca–O–Ca 126°) and 4 Se. Through their 3 O, Se1 and Se3 each share edges with 2 Ca, and corners with 4 Ca. Through its 3 O, Se2 shares an edge with 1 Ca, and corners with 3 Ca.", "The crystal lies 14 meV per atom above another structure of this formula, one from the Materials Project in space group P2_1/c. That structure has a formation energy of −2.038 eV per atom and 14.2 Å³ per atom, and is listed with 20 atoms in its primitive cell. On its own mesh of k-points, that structure's gap is 4.8 eV in r²SCAN. The Materials Project or the COD lists a sample in that space group.", "No moments survive from a start with parallel spins.", "The band gap is indirect, from Γ to the zone-boundary point k = (0.5, 0.5, −0.5). The least direct gap lies at Γ. Here k is in the reciprocal axes of the conventional cell."]}, "run_times": {"relaxation_and_ground_state": ["The learned potential PET-MAD, first guess at the structure, which DFT may not use (30 atoms): 18 s on 4 vCPUs (AMD EPYC).", "r²SCAN single point, 3 runs (30 atoms): from 18 s (24 k-points, spin-polarised) to 27 s (96 k-points) on 16 vCPUs (AMD EPYC), summing to 69 s.", "r²SCAN relaxation, 2 runs (30 atoms, 7 steps): 21 s (12 k-points) and 29 s (24 k-points) on 16 vCPUs (AMD EPYC).", "r²SCAN single point with band energies, 2 runs (30 atoms, 24 k-points): 20 s (bands at 20 k-points) and 28 s (bands at 62 k-points) on 16 vCPUs (AMD EPYC).", "Together these used 46 vCPU-minutes."]}}